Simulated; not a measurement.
{"formula": "Zr3PTe3", "space_group": "P2_1/m", "property": "plasma frequency and Fermi velocity", "method": {"name": "r²SCAN+rVV10", "program": "The DFT code and BoltzTraP2 26.3.1", "known_error": "In our tests on 28 metals, its plasma frequencies missed the measured ones by 13% in the median and were mostly too high, most of all in the magnets Fe and FeSn, at 1.7 and 2.6 times the measured."}, "notes": ["BoltzTraP2 interpolated the bands from 450 irreducible k-points. The sums over the Fermi surface are at 300 K, without spin–orbit coupling. The plasma frequency is Drude's, unscreened. All electrons are taken to have one mean free path λ, which isn't calculated. Correlations that make electrons heavier are left out."], "structure": {"cell": {"a": 8.064, "b": 3.915, "c": 11.157, "beta": 90.06}, "sites": [["Zr", "2e", 0.0958, 0.25, 0.1135], ["Zr", "2e", 0.1155, 0.25, 0.6505], ["Zr", "2e", 0.6776, 0.25, 0.1213], ["P", "2e", 0.1156, 0.25, 0.8802], ["Te", "2e", 0.1489, 0.25, 0.3776], ["Te", "2e", 0.6173, 0.25, 0.865], ["Te", "2e", 0.6245, 0.25, 0.3756]], "relaxed_in": "r²SCAN+rVV10", "starting_structure": "a calculated one from the Alexandria database"}, "values": {"plasma_frequency_eV": 2.52, "rms_fermi_velocity_1e5_m_per_s": 3.86, "resistivity_times_mean_free_path_1e-16_ohm_m2": 31.7, "lowest_plasma_frequency_eV": 1.22, "highest_plasma_frequency_eV": 3.54, "resistivity_times_mean_free_path_along_best_axis_1e-16_ohm_m2": 18.0, "resistivity_times_mean_free_path_along_worst_axis_1e-16_ohm_m2": 104}, "ground_state": {"method": "r²SCAN+rVV10", "program": "dft", "energy_above_hull_meV_per_atom": 9, "magnetic_order": "none"}, "notes_on_the_results": {"notes": ["The plasma frequency is 3.54 eV along b, 2.25 along c and 1.22 along a, with a root mean square of 2.52. On their own k-mesh, these sums have 0.41 states per eV and atom at the Fermi level.", "The resistivity times λ is 18.0 × 10⁻¹⁶ Ω m² along b, 34.1 at 2° from c and 104 at 2° from the normal to the bc plane, with a harmonic mean of 31.7."]}, "run_times": {"this_property": ["r²SCAN+rVV10 single point with band energies, 5 runs (14 atoms, 120 k-points): from 20 s (bands at 65 k-points) to 62 s (bands at 450 k-points) on 16 vCPUs (Intel Xeon), summing to 3.5 min.", "BoltzTraP2, band interpolation and Boltzmann transport, 3 runs (14 atoms, 7 bands): from 2 s (65 irreducible k-points) to 3 s (450 irreducible k-points) on 4 vCPUs (Intel Xeon), summing to 7 s.", "Together these used 56 vCPU-minutes."]}}